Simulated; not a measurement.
{"formula": "ScCo3B2", "space_group": "P6/mmm", "property": "phonon-limited electrical resistivity", "method": {"name": "An attempt at harmonic phonons and their coupling to each spin's electrons by linear response in PBEsol, without spin–orbit coupling", "program": "dft", "known_error": "It leaves out magnons and disorder of the spins, and in our tests it gave 0.24 to 0.79 times the measured resistivities of seven magnets that are ordered at 300 K, and Fe's current a polarisation of 21%, against 77% measured in a film (arXiv:2412.20531)."}, "notes": ["It's in PBEsol since we don't run r²SCAN's linear response on magnets.", "The remaining notes are on the crystal's structure and ground state.", "r²SCAN puts the magnetic metals Cr, Fe and Co too low in energy beside many of their compounds, so one that has been made can seem unstable, most of all where that element is among its competing phases.", "r²SCAN can give a metal moments that are too large, or that the real one lacks, and can choose the wrong order."], "values": {"resistivity_300K_microohm_cm": null}, "structure": {"cell": {"a": 4.917, "c": 2.892}, "sites": [["Sc", "1a", 0, 0, 0], ["Co", "3g", 0.5, 0, 0.5], ["B", "2c", "1/3", "2/3", 0]], "relaxed_in": "r²SCAN", "starting_structure": "a measured one from the Crystallography Open Database"}, "ground_state": {"method": "r²SCAN", "program": "dft", "energy_above_hull_meV_per_atom": 7, "magnetic_order": "antiferromagnetic"}, "notes_on_the_results": {"notes": ["No value is given. PBEsol loses its moments, so the response would be of another state than the ground state's. Either state may be the real one."]}, "run_times": {"this_property": ["PBEsol single point (12 atoms, 72 k-points, spin-polarised): 14 s on 4 vCPUs (Intel Xeon Platinum 8259CL).", "PBEsol single point (12 atoms, 720 k-points, spin-polarised): 15 s on 16 vCPUs (AMD EPYC).", "PBEsol relaxation, 2 runs (12 atoms): 13 s (720 k-points, 4 steps) and 16 s (324 k-points, 7 steps) on 16 vCPUs (AMD EPYC).", "Together these used 13 vCPU-minutes."]}}